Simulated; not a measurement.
{"formula": "Zr3Ir2PdZn2Al", "space_group": "Amm2", "property": "orbital make-up of the electronic states", "method": {"name": "r²SCAN, with Löwdin's projections of the states", "program": "our DFT code", "known_error": "In our tests on 61 crystals, our DFT code and VASP agreed within 0.05 eV on a centre and 1 point on a share nine times in ten, but another choice of orbitals often changes a share by 10 to 60% of itself, and typically moves a centre by 0.1 eV, or by 0.3 for an early metal's d and 0.7 for a metal's p."}, "notes": ["Our DFT code projects the states on free atoms' orbitals, made orthogonal by Löwdin's method, and our own script averages over energy, so counts and shares are approximate.", "A shell's centre is the mean energy of the middle 80% of its filled states, over all its element's atoms, and its marks are the means around their 10% and 90% points. Its count includes its share of the bonds, so a formally empty shell has one too.", "In our tests against measurement (in arXiv:1505.05245 and arXiv:2007.11150), r²SCAN put the d states of Zn and Cd 1.6 to 3.2 eV too high.", "Energies are from the Fermi level, and states are counted down to −12 eV, or −17 for Zr 4d, Zn 3d and Al 3p. A shell may have gaps between its marks, so its centre is a mean and needn't be a level. Weight in a distant band can pull a mark far out, and the centre too.", "Densities of states are of both spins, and are converged to about 5%, except beside narrow peaks and in dips. Those at the Fermi level are averaged over about 0.1 eV, so beside a steep edge they take in its tail.", "The rest of the states lies in shells that aren't named, such as most elements' outer s, or in no orbital, as between the atoms. Most metals' empty p shells aren't projected on, so their neighbours' counts and shares take in part of that weight.", "These states are calculated without spin–orbit coupling, which would split Ir 5d."], "structure": {"cell": {"a": 3.394, "b": 12.631, "c": 7.199}, "sites": [["Zr", "2a", 0, 0, 0], ["Zr", "4d", 0, 0.2058, 0.3983], ["Ir", "4e", 0.5, 0.1634, 0.1044], ["Pd", "2a", 0, 0, 0.5949], ["Zn", "4e", 0.5, 0.1343, 0.7309], ["Al", "2b", 0.5, 0, 0.3384]], "relaxed_in": "r²SCAN", "starting_structure": "a calculated one from the Open Quantum Materials Database"}, "values": {"filled_shells": {"Zr 4d": {"electrons_per_atom": 3.1, "centre_eV": -2.56, "lower_mark_eV": -5.4, "upper_mark_eV": -0.3}, "Ir 5d": {"electrons_per_atom": 8.1, "centre_eV": -3.15, "lower_mark_eV": -4.6, "upper_mark_eV": -1.6}, "Pd 4d": {"electrons_per_atom": 9.4, "centre_eV": -3.69, "lower_mark_eV": -5.2, "upper_mark_eV": -2.5}, "Zn 3d": {"electrons_per_atom": 9.9, "centre_eV": -7.23, "lower_mark_eV": -7.4, "upper_mark_eV": -6.8}, "Al 3p": {"electrons_per_atom": 2.3, "centre_eV": -3.16, "lower_mark_eV": -6.1, "upper_mark_eV": -0.4}}, "states_at_the_fermi_level_per_eV_per_atom": 0.67, "mean_states_per_eV_per_atom_in_ranges_from_the_fermi_level": {"−1.5 to 0 eV": 0.55, "−0.3 to 0 eV": 0.66, "0 to 0.3 eV": 0.5, "0 to 1.5 eV": 0.44}, "shares_at_the_fermi_level_percent": {"Zr 4d": 46, "Ir 5d": 14, "Al 3p": 10, "Pd 4d": 3, "the rest": 26}, "states_at_the_fermi_level_per_eV_per_atom_of_its_element": {"Zr 4d": 0.93, "Ir 5d": 0.42, "Pd 4d": 0.17, "Zn 3d": 0.011, "Al 3p": 0.62}}, "ground_state": {"method": "r²SCAN", "program": "our DFT code", "energy_above_hull_meV_per_atom": 9, "magnetic_order": "none"}, "notes_on_the_results": {"notes": ["Within 1.5 eV of the Fermi level the density of states, per eV and atom and averaged over about 0.1 eV, is highest (0.82) at the upper end of that range. Within 1.5 eV of the Fermi level it is lowest (0.24) at +0.80 eV."]}, "run_times": {"this_property": ["Our DFT code, r²SCAN single point with density of states (9 atoms, 396 k-points, 2,299-point k-mesh for the density of states): 42 s on 16 vCPUs (AMD EPYC)."]}}